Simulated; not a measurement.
{"formula": "CuNiGaF6", "space_group": "P-31c", "property": "electric field gradients and quadrupole couplings", "method": {"name": "r²SCAN+U (U = 2.4 eV on Ni)", "program": "our DFT code", "known_error": "In our tests on 74 crystals, none a known magnet or with a U, 83 quadrupole couplings lay typically 10% from the measured ones, but small ones can be far off, and in four salts with nearly degenerate d orbitals Fe's Mössbauer splittings were mostly 1.6 to 3 times too large."}, "notes": ["The gradients are for atoms at rest. Vzz is the tensor's principal value of largest size. A coupling is the size of eQVzz/h, for the isotope's tabulated quadrupole moment Q (Stone, IAEA, INDC(NDS)-0833, 2021).", "The gradient at Ni is less sure than the known error says. In our repeats of gradients over 0.3 × 10²¹ V/m² that passed our other checks, our DFT code's and VASP's sizes differed by over a quarter at 17 of 48 sites of Ni and 12 of 44 of Ir, against 4% of all others.", "The gradients are those of the magnetic state, whose order, uneven filling of the orbitals or slight distortion can give a site a gradient or an asymmetry that the structure's symmetry forbids. Where it makes a site's atoms differ, the largest is given. An NQR line leaves out the hyperfine field of that order, which would split it.", "The remaining notes are on the crystal's structure and ground state.", "In our tests on five chlorides and bromides, the gap in r²SCAN with a U was up to 1.5 eV too narrow. We have tested no fluoride, whose gap may be several eV too narrow.", "r²SCAN+U can choose the wrong magnetic order, or give one to a crystal that really has none."], "caution": "The crystal's structure or ground state is in some doubt; see the notes after the results.", "structure": {"cell": {"a": 5.154, "c": 9.231}, "sites": [["Cu", "2b", 0, 0, 0], ["Ni", "2c", "1/3", "2/3", 0.25], ["Ga", "2d", "2/3", "1/3", 0.25], ["F", "12i", 0.0162, 0.366, 0.6372]], "relaxed_in": "r²SCAN+U (U = 2.4 eV on Ni)", "starting_structure": "a calculated one from the Alexandria database"}, "values": {"sites": {"Cu": {"Vzz_1e21_V_per_m2": -0.02, "asymmetry": 0.0, "Vzz_axis": "along c", "isotope": "63Cu", "quadrupole_coupling_size_MHz": 0.105, "highest_NQR_line_MHz": 0.053}, "Ni": {"Vzz_1e21_V_per_m2": 0.38, "asymmetry": 0.0, "isotope": "61Ni", "quadrupole_coupling_size_MHz": 1.48, "highest_NQR_line_MHz": 0.74}, "Ga": {"Vzz_1e21_V_per_m2": 1.72, "asymmetry": 0.0, "isotope": "69Ga", "quadrupole_coupling_size_MHz": 7.1, "highest_NQR_line_MHz": 3.55}, "F": {"Vzz_1e21_V_per_m2": -9.11, "asymmetry": 0.54}}}, "ground_state": {"method": "r²SCAN+U", "program": "our DFT code", "energy_above_hull_meV_per_atom": 117, "magnetic_order": "antiferromagnetic", "kind_of_order_is_decided_in_this_method": false}, "notes_on_the_results": {"notes": ["By Löwdin's projections, Cu's d orbitals hold 9.94 electrons, and dxy + dx²−y² − (dxz + dyz)/2 − dz² is −0.01, with z along the axis of Vzz. These counts move charge from anions to cations, so they compare only between sites with like neighbours, and to about 0.03 electron. A positive imbalance makes Vzz more positive, but uneven p orbitals, which aren't counted, often outweigh it.", "The remaining notes are on the crystal's structure and ground state.", "The magnetic order is undecided, since the lowest states are too close to rank with confidence.", "The gap depends on the order: in r²SCAN+U and on the same k-points, another state, with a net moment of 2.0 μB per formula unit, has a gap that is 0.06 eV narrower.", "The electrons with a U may settle in several states, and this is the lowest that a search found in this cell."]}, "run_times": {"this_property": ["Our DFT code, r²SCAN+U single point with electric field gradients (18 atoms, 196 k-points, spin-polarised): 21 s on 16 vCPUs (AMD EPYC).", "Our DFT code, r²SCAN+U single point (18 atoms, 196 k-points, spin-polarised): 31 s on 16 vCPUs (AMD EPYC).", "Together these used 14 vCPU-minutes."]}}